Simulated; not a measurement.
{"formula": "Y3Ir2Ag", "space_group": "P4/mmm", "property": "orbital make-up of the electronic states", "method": {"name": "r²SCAN, with Löwdin's projections of the states", "program": "our DFT code", "known_error": "In our tests on 61 crystals, our DFT code and VASP agreed within 0.05 eV on a centre and 1 point on a share nine times in ten, but another choice of orbitals often changes a share by 10 to 60% of itself, and typically moves a centre by 0.1 eV, or by 0.3 for an early metal's d and 0.7 for a metal's p."}, "notes": ["Our DFT code projects the states on free atoms' orbitals, made orthogonal by Löwdin's method, and our own script averages over energy, so counts and shares are approximate.", "A shell's centre is the mean energy of the middle 80% of its filled states, over all its element's atoms, and its marks are the means around their 10% and 90% points. Its count includes its share of the bonds, so a formally empty shell has one too.", "Energies are from the Fermi level, and states are counted down to −12 eV, or −17 for Y 4d. A shell may have gaps between its marks, so its centre is a mean and needn't be a level. Weight in a distant band can pull a mark far out, and the centre too.", "Densities of states are of both spins, and are converged to about 5%, except beside narrow peaks and in dips. Those at the Fermi level are averaged over about 0.1 eV, so beside a steep edge they take in its tail.", "The rest of the states lies in shells that aren't named, such as most elements' outer s, or in no orbital, as between the atoms. Most metals' empty p shells aren't projected on, so their neighbours' counts and shares take in part of that weight.", "The d shell of Y is wide enough to take in part of the neighbours' states, so its weight in the filled states and at the Fermi level can be too high.", "These states are calculated without spin–orbit coupling, which would split Ir 5d."], "caution": "The crystal's structure or ground state is in some doubt; see the notes after the results.", "values": {"filled_shells": {"Y 4d": {"electrons_per_atom": 2.1, "centre_eV": -2.66, "lower_mark_eV": -4.8, "upper_mark_eV": -0.5}, "Ir 5d": {"electrons_per_atom": 8.1, "centre_eV": -2.66, "lower_mark_eV": -3.8, "upper_mark_eV": -1.6}, "Ag 4d": {"electrons_per_atom": 9.8, "centre_eV": -5.27, "lower_mark_eV": -5.6, "upper_mark_eV": -4.6}}, "states_at_the_fermi_level_per_eV_per_atom": 0.52, "mean_states_per_eV_per_atom_in_ranges_from_the_fermi_level": {"−1.5 to 0 eV": 0.42, "−0.3 to 0 eV": 0.5, "0 to 0.3 eV": 0.55, "0 to 1.5 eV": 0.68}, "shares_at_the_fermi_level_percent": {"Y 4d": 46, "Ir 5d": 27, "Ag 4d": 2, "the rest": 25}, "states_at_the_fermi_level_per_eV_per_atom_of_its_element": {"Y 4d": 0.47, "Ir 5d": 0.43, "Ag 4d": 0.051}}, "structure": {"cell": {"a": 3.424, "c": 10.873}, "sites": [["Y", "1a", 0, 0, 0], ["Y", "2g", 0, 0, 0.3138], ["Ir", "2h", 0.5, 0.5, 0.1615], ["Ag", "1d", 0.5, 0.5, 0.5]], "relaxed_in": "r²SCAN", "starting_structure": "a calculated one from the Alexandria database"}, "ground_state": {"method": "r²SCAN", "program": "our DFT code", "energy_above_hull_meV_per_atom": 12, "magnetic_order": "antiferromagnetic", "kind_of_order_is_decided_in_this_method": false}, "notes_on_the_results": {"notes": ["Within 1.5 eV of the Fermi level the density of states, per eV and atom and averaged over about 0.1 eV, is highest (1.00) at +1.20 eV. Within 1.5 eV of the Fermi level it is lowest (0.25) at −0.65 eV.", "The remaining notes are on the crystal's structure and ground state.", "The magnetic order is undecided, since the lowest states are too close to rank with confidence. DFT often gives a metal weak moments that the real one lacks, so this one's may not be real."]}, "run_times": {"this_property": ["Our DFT code, r²SCAN single point with density of states, 2 runs (6 atoms, 2,166-point k-mesh for the density of states, spin-polarised): 47 s (400 k-points) and 71 s (1,280 k-points) on 16 vCPUs (AMD EPYC)."]}}